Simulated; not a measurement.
{"series": "A molecule breaks one of a surface atom's bonds (the etchant: HF; the proton's relay: H₂O; the surface: Si(100)-(2×1), with one H on each dimer atom; the site: 1; the atom's end groups: F; the atom's bonds to the solid: 3; the strain, in %: 2; the kind of bond: one to the solid)", "what_changes": "the bond", "about": "These values are gathered from the members' own records, and the series may have further members that aren't given here. A pair of members is compared in the methods that have both. The methods disagree on it if two put it in opposite orders, each by more than any stated margin, and it's otherwise too close to tell if one is within that margin. Signs are counted likewise. A percentage is null where the mean size is within the margin. Agreement between methods doesn't show that they're right.", "quantities": [{"quantity": "the adsorption energy, in eV", "methods_and_checks": ["Plane-wave PAW DFT on slabs in VASP 6.6.1, with no zero-point terms. A learned potential proposed the structures, r²SCAN+rVV10 converged them, and any other method is a single point on those. Where 17 saddles from the same search were set against experiments, mostly for small molecules on silicon and metals, r²SCAN+rVV10's energy from the gas was off by 0.38 eV on average (70% of their mean size), and too low in 16. Against seven measured activation energies of eliminations from silanes, halodisilanes and germanes in the gas, r²SCAN+rVV10 with zero-point terms was off by 0.18 eV on average (8%), and missed our mark on the changes between like reactions (0.28 eV off, or about 100% of their mean size). On those molecules ωB97M-V (7%) and CCSD(T) (5%) met our marks. The highest step of one atom's removal didn't predict the measured activation energies of eight whole etches of Si and SiO₂, and missed our mark. Three of those, all by halogens or their atoms, had a stage for which no path to a stable product was found, and the other five were off by 0.8 eV on average (about 80%). These checks, and any counts of repeated searches, are from calculations in our DFT code, another code. The quickest 26 of 28 steps that were searched afresh in both codes had the same sort of outcome, though in one a search found only a part of the path. Their r²SCAN+rVV10 barriers and other energies differed by a mean 0.018 eV (under 2%), and by at most 0.05 eV but for two reaction energies (0.13 and 0.28 eV), whose searches probably found different products. The other 2 weren't compared. RPBE has no dispersion term, so can put a state that dispersion binds, as it does a large adsorbed molecule, far too high. The methods' agreement is therefore also counted without it. A value “on a cluster” is a hybrid's on the slab, corrected to the named method on a cluster that is cut from it, and so isn't independent of that hybrid's."], "members": [{"member": "to *Si (a back bond)", "note": "Its own record lists a doubt.", "r²SCAN+rVV10": -0.95, "HSE06-D3(BJ)": -0.85, "rev-vdW-DF2": -0.89, "RPBE": -0.34, "ωB97M-V on a cluster": -0.85}, {"member": "to *SiH (a dimer bond)", "note": "Its own record lists a doubt.", "r²SCAN+rVV10": -0.95, "HSE06-D3(BJ)": -0.85, "rev-vdW-DF2": -0.89, "RPBE": -0.33, "ωB97M-V on a cluster": -0.83}], "agreement": {"margin": 0.03, "all methods but RPBE and ωB97M-V on a cluster": {"on_each_member's_sign": {"agree": 2, "disagree": 0}, "on_each_pair's_order": {"agree": 0, "disagree": 0, "too_close_to_tell": 1}}, "all methods": {"on_each_member's_sign": {"agree": 2, "disagree": 0}, "on_each_pair's_order": {"agree": 0, "disagree": 0, "too_close_to_tell": 1}}, "HSE06-D3(BJ) against r²SCAN+rVV10": {"on_each_member's_sign": {"agree": 2, "disagree": 0}, "on_each_pair's_order": {"agree": 0, "disagree": 0, "too_close_to_tell": 1}, "mean_difference": 0.1, "mean_absolute_difference_as_percent_of_the_mean_size": 10.5, "mean_absolute_difference_in_changes_between_members_as_percent_of_their_mean_size": null}, "rev-vdW-DF2 against r²SCAN+rVV10": {"on_each_member's_sign": {"agree": 2, "disagree": 0}, "on_each_pair's_order": {"agree": 0, "disagree": 0, "too_close_to_tell": 1}, "mean_difference": 0.06, "mean_absolute_difference_as_percent_of_the_mean_size": 6.3, "mean_absolute_difference_in_changes_between_members_as_percent_of_their_mean_size": null}, "RPBE against r²SCAN+rVV10": {"on_each_member's_sign": {"agree": 2, "disagree": 0}, "on_each_pair's_order": {"agree": 0, "disagree": 0, "too_close_to_tell": 1}, "mean_difference": 0.615, "mean_absolute_difference_as_percent_of_the_mean_size": 64.7, "mean_absolute_difference_in_changes_between_members_as_percent_of_their_mean_size": null}, "ωB97M-V on a cluster against r²SCAN+rVV10": {"on_each_member's_sign": {"agree": 2, "disagree": 0}, "on_each_pair's_order": {"agree": 0, "disagree": 0, "too_close_to_tell": 1}, "mean_difference": 0.11, "mean_absolute_difference_as_percent_of_the_mean_size": 11.6, "mean_absolute_difference_in_changes_between_members_as_percent_of_their_mean_size": null}}}, {"quantity": "the reaction energy, in eV", "methods_and_checks": ["Plane-wave PAW DFT on slabs in VASP 6.6.1, with no zero-point terms. A learned potential proposed the structures, r²SCAN+rVV10 converged them, and any other method is a single point on those. Where 17 saddles from the same search were set against experiments, mostly for small molecules on silicon and metals, r²SCAN+rVV10's energy from the gas was off by 0.38 eV on average (70% of their mean size), and too low in 16. Against seven measured activation energies of eliminations from silanes, halodisilanes and germanes in the gas, r²SCAN+rVV10 with zero-point terms was off by 0.18 eV on average (8%), and missed our mark on the changes between like reactions (0.28 eV off, or about 100% of their mean size). On those molecules ωB97M-V (7%) and CCSD(T) (5%) met our marks. The highest step of one atom's removal didn't predict the measured activation energies of eight whole etches of Si and SiO₂, and missed our mark. Three of those, all by halogens or their atoms, had a stage for which no path to a stable product was found, and the other five were off by 0.8 eV on average (about 80%). These checks, and any counts of repeated searches, are from calculations in our DFT code, another code. The quickest 26 of 28 steps that were searched afresh in both codes had the same sort of outcome, though in one a search found only a part of the path. Their r²SCAN+rVV10 barriers and other energies differed by a mean 0.018 eV (under 2%), and by at most 0.05 eV but for two reaction energies (0.13 and 0.28 eV), whose searches probably found different products. The other 2 weren't compared. RPBE has no dispersion term, so can put a state that dispersion binds, as it does a large adsorbed molecule, far too high. The methods' agreement is therefore also counted without it. A value “on a cluster” is a hybrid's on the slab, corrected to the named method on a cluster that is cut from it, and so isn't independent of that hybrid's."], "members": [{"member": "to *Si (a back bond)", "note": "Its own record lists a doubt.", "r²SCAN+rVV10": -0.96, "HSE06-D3(BJ)": -0.74, "rev-vdW-DF2": -0.81, "RPBE": -0.43, "ωB97M-V on a cluster": -0.96}, {"member": "to *SiH (a dimer bond)", "note": "Its own record lists a doubt.", "r²SCAN+rVV10": -1.65, "HSE06-D3(BJ)": -1.44, "rev-vdW-DF2": -1.48, "RPBE": -1.07, "ωB97M-V on a cluster": -1.66}], "agreement": {"margin": 0.03, "all methods but RPBE and ωB97M-V on a cluster": {"on_each_member's_sign": {"agree": 2, "disagree": 0}, "on_each_pair's_order": {"agree": 1, "disagree": 0}}, "all methods": {"on_each_member's_sign": {"agree": 2, "disagree": 0}, "on_each_pair's_order": {"agree": 1, "disagree": 0}}, "HSE06-D3(BJ) against r²SCAN+rVV10": {"on_each_member's_sign": {"agree": 2, "disagree": 0}, "on_each_pair's_order": {"agree": 1, "disagree": 0}, "mean_difference": 0.215, "mean_absolute_difference_as_percent_of_the_mean_size": 16.5, "mean_absolute_difference_in_changes_between_members_as_percent_of_their_mean_size": 1.4}, "rev-vdW-DF2 against r²SCAN+rVV10": {"on_each_member's_sign": {"agree": 2, "disagree": 0}, "on_each_pair's_order": {"agree": 1, "disagree": 0}, "mean_difference": 0.16, "mean_absolute_difference_as_percent_of_the_mean_size": 12.3, "mean_absolute_difference_in_changes_between_members_as_percent_of_their_mean_size": 2.9}, "RPBE against r²SCAN+rVV10": {"on_each_member's_sign": {"agree": 2, "disagree": 0}, "on_each_pair's_order": {"agree": 1, "disagree": 0}, "mean_difference": 0.555, "mean_absolute_difference_as_percent_of_the_mean_size": 42.5, "mean_absolute_difference_in_changes_between_members_as_percent_of_their_mean_size": 7.2}, "ωB97M-V on a cluster against r²SCAN+rVV10": {"on_each_member's_sign": {"agree": 2, "disagree": 0}, "on_each_pair's_order": {"agree": 1, "disagree": 0}, "mean_difference": -0.005, "mean_absolute_difference_as_percent_of_the_mean_size": 0.4, "mean_absolute_difference_in_changes_between_members_as_percent_of_their_mean_size": 1.4}}}]}